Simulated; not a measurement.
{"formula": "Tl2TeO3", "space_group": "P2_1/c", "property": "point defect", "of": {"defect": "Sb on Te's site"}, "method": {"name": "HSE06 supercell at one k-point, with the atoms held where r²SCAN+rVV10 left them after a search in PBEsol, and corrected for its size", "program": "VASP 6.6.1, with our DFT code for the band gap and the permittivities, and pydefect 0.10.1 for the correction"}, "notes": ["Charges from +1 to −1 were calculated, in a supercell of 48 atoms whose images lie 9.6 Å apart. There, at one mean-value k-point, away from Γ, VASP relaxed ten defect structures with PBEsol, and then, with r²SCAN+rVV10, the best at each charge that the defect held. A relaxation stops, often at its first step in the second functional, once it is predicted to gain under 4 meV more in the first or 8 meV in the second, and that gain is counted. One that runs out of steps may have up to 50 meV left. The size correction (after Kumagai and Oba) uses a static permittivity of 17 to 20 by axis.", "Only the nearest neighbours are listed, so longer bonds may be left out.", "In such a compound of Tl, HSE06's gap may be too wide as well as too narrow, and the levels' depths err with it.", "The remaining notes are on the crystal's structure and ground state.", "The gap in r²SCAN+rVV10 is typically 20 to 30% too narrow, by our tests."], "values": {"host_band_gap_eV": 3.1, "stable_charges": [1, -1], "transition_levels": [{"charges": "+1/-1", "above_valence_band_eV": 1.17, "below_conduction_band_eV": 1.93}]}, "structure": {"cell": {"a": 8.877, "b": 4.824, "c": 11.693, "beta": 109.48}, "sites": [["Tl", "4e", 0.0044, 0.2348, 0.3854], ["Tl", "4e", 0.3079, 0.2305, 0.1884], ["Te", "4e", 0.3339, 0.7494, 0.4291], ["O", "4e", 0.1142, 0.7006, 0.3424], ["O", "4e", 0.3312, 0.1384, 0.4265], ["O", "4e", 0.4078, 0.6956, 0.2976]], "relaxed_in": "r²SCAN+rVV10", "starting_structure": "a calculated one from the Materials Cloud three-dimensional crystals database, as copied in the data set Massive Atomic Diversity"}, "ground_state": {"method": "r²SCAN+rVV10", "program": "our DFT code", "energy_above_hull_meV_per_atom": 0, "magnetic_order": "none"}, "notes_on_the_results": {"notes": ["VASP then ran HSE06 on four of the defect's structures and on the perfect cell, with the atoms held. Those are the states that were stable in r²SCAN or might become so, and the hybrid hasn't tested any other charge. The valence-band top is the perfect cell's highest level, moved by r²SCAN's step from its k-point to the true top, and the gap of 3.1 eV is HSE06's by our DFT code. These values leave out spin–orbit coupling, which narrows the ground state's gap by 0.10 eV.", "As the Fermi level rises through the gap, the defect's charge goes from +1 to −1. (+1/−1) lies 1.17 eV above the valence-band top and 1.93 eV below the conduction-band bottom. It takes more than one electron at once (negative U), and there the charge 0 lies 0.41 eV higher.", "Counting from the valence-band top, the study from r²SCAN+rVV10's energies, in the same gap, has (+1/−1) at 0.96 eV.", "At a charge of −1, it has 3 O at 1.96 Å, where Te had 3 O at 1.88 Å. At a charge of +1, it has 4 O at 1.86 to 1.95 Å, where Te had 3 O at 1.88 Å, and lies 0.5 Å off the site, and one O atom has moved 1.6 Å off its site."], "on_the_method": {"known_error": "Twenty donors' levels were 0.13 eV from measured ones on average, but the eight deeper than 0.1 eV were 0.3 off and the worst 1.2."}}, "run_times": {"this_property": ["Our DFT code, r²SCAN single point (24 atoms, 18 k-points): 15 s on 4 vCPUs (AMD EPYC).", "Our DFT code, r²SCAN single point (24 atoms, 96 k-points): 14 s on 16 vCPUs (AMD EPYC).", "Our DFT code, r²SCAN single point with band energies, 4 runs (24 atoms, 18 k-points): from 8 s (bands at 15 k-points) to 21 s (bands at 74 k-points) on 16 vCPUs (AMD EPYC), summing to 54 s.", "Our DFT code, HSE06 single point with band energies (24 atoms, 18 k-points, bands at 2 k-points): 3.0 min on 16 vCPUs (AMD EPYC).", "Our DFT code, r²SCAN single point with band energies (24 atoms, 50 k-points, bands at 4 k-points): 27 s on 4 vCPUs (Intel Xeon Platinum 8175M).", "Our DFT code, r²SCAN DFPT Γ-point phonons, permittivity and Born charges with their ground state (24 atoms, 36 k-points, further k-points of its own for the field's response): 2.1 min on 16 vCPUs (Intel Xeon 6975P-C).", "pydefect, finite-size charge corrections, 19 runs: 2 to 4 s each on 4 vCPUs, summing to 54 s.", "Its runs, timed or not, include those on the perfect crystal, and the semilocal search for the defect's structures."]}}